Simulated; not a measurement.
{"formula": "Ag2Al2Se3S", "space_group": "C2", "property": "point defect", "of": {"defect": "N on S's site"}, "method": {"name": "HSE06 supercell at one k-point, with the atoms held where r²SCAN left them after a search in PBEsol, and corrected for its size", "program": "VASP 6.6.1, with our DFT code for the band gap and the permittivities, and pydefect 0.10.1 for the correction", "known_error": "Only two deep acceptors' levels were checked, which were 0.06 and 0.13 eV deeper than measured."}, "notes": ["Charges from +1 to −1 were calculated, in a supercell of 48 atoms whose images lie 10.9 Å apart. There, at one mean-value k-point, away from Γ, VASP relaxed eight defect structures with PBEsol, and then, with r²SCAN, the best at each charge that the defect held. A relaxation stops, often at its first step in the second functional, once it is predicted to gain under 4 meV more in the first or 8 meV in the second, and that gain is counted. One that runs out of steps may have up to 50 meV left. The size correction (after Kumagai and Oba) uses a static permittivity of 8.0 to 8.5 by axis.", "Only the nearest neighbours are listed, so longer bonds may be left out.", "The remaining notes are on the crystal's structure and ground state.", "r²SCAN puts Cu's and Ag's filled d levels too high, so such a compound's gap is typically 0.6 to 1.1 eV too narrow, and can close."], "caution": "Some of these results are doubtful; see the notes after them.", "values": {"host_band_gap_eV": 2.5, "stable_charges": [0, -1], "transition_levels": [{"charges": "0/-1", "above_valence_band_eV": 0.45, "below_conduction_band_eV": 2.06}]}, "structure": {"cell": {"a": 12.223, "b": 5.982, "c": 5.883, "beta": 118.28}, "sites": [["Ag", "4c", 0.1158, 0, 0.8415], ["Al", "4c", 0.1233, 0.489, 0.3775], ["Se", "2a", 0, 0.7069, 0], ["Se", "4c", 0.2539, 0.7348, 0.7204], ["S", "2b", 0, 0.296, 0.5]], "relaxed_in": "r²SCAN", "starting_structure": "a calculated one from the Open Quantum Materials Database"}, "ground_state": {"method": "r²SCAN", "program": "our DFT code", "energy_above_hull_meV_per_atom": 3, "magnetic_order": "none"}, "notes_on_the_results": {"notes": ["VASP then ran HSE06 on three of the defect's structures and on the perfect cell, with the atoms held. Those are the states that were stable in r²SCAN or might become so, and the hybrid hasn't tested any other charge. The valence-band top is the perfect cell's highest level, moved by r²SCAN's step from its k-point to the true top, and the gap of 2.5 eV is HSE06's by our DFT code.", "As the Fermi level rises through the gap, the defect's charge goes from 0 to −1. (0/−1) lies 0.45 eV above the valence-band top and 2.06 eV below the conduction-band bottom. No positive state was found to be stable in the gap (though the crossing (+1/0) lies only 0.16 eV inside the valence band).", "Counting from the valence-band top, the study from r²SCAN's energies, in the same gap, has (0/−1) at 0.70 eV. Not all of that study's levels are settled.", "At a charge of −1, it has 2 Al at 1.80 Å and 2 Ag at 2.27 Å, where S had 2 Al at 2.27 Å and 2 Ag at 2.55 Å, and lies 0.3 Å off the site. At a charge of 0, with one unpaired electron and 35% of the atoms' spin on one N, it has 2 Al at 1.82 Å and 2 Ag at 2.26 Å, where S had 2 Al at 2.27 Å and 2 Ag at 2.55 Å, and lies 0.3 Å off the site.", "At a charge of +1 at least one starting structure didn't settle, or rearranged the whole cell, and is left out.", "HSE06 often makes so wide a gap too narrow, by a few tenths of an eV or, in the widest, by over 2 eV, so levels may lie further from one edge or both than is given, and one just inside the true gap may be missed."]}, "run_times": {"this_property": ["Our DFT code, r²SCAN single point (8 atoms, 60 k-points): 11 s on 4 vCPUs (AMD EPYC).", "Our DFT code, HSE06 single point with band energies (8 atoms, 60 k-points, bands at 3 k-points): 76 s on 16 vCPUs (AMD EPYC).", "Our DFT code, r²SCAN single point with band energies (8 atoms, 5×5×5 k-mesh, bands at 4 k-points): 15 s on 4 vCPUs (AMD EPYC).", "Our DFT code, r²SCAN DFPT Γ-point phonons, permittivity and Born charges with their ground state (8 atoms, 75 k-points, further k-points of its own for the field's response): 47 s on 16 vCPUs (AMD EPYC).", "pydefect, finite-size charge corrections, 13 runs: 2 to 3 s each on 4 vCPUs (AMD EPYC), summing to 31 s.", "Its runs, timed or not, include those on the perfect crystal, and the semilocal search for the defect's structures."]}}